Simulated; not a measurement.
{"material": "amorphous As₄₁S₅₉", "family": "infrared chalcogenide glasses", "design": {"base": "As", "second": "S", "second_percent": 59, "third": null, "third_percent": 0, "fourth": null, "fourth_percent": 0}, "nominal_atomic_percent": {"As": 41.0, "S": 59.0}, "method": "A learned potential (a NEP) cooled 6 melts of about 100 atoms (starting temperature 1200 K) at 0.7 K/ps, under 0.3 GPa, and another, PET-MAD, annealed them. r²SCAN+rVV10 then relaxed each glass's atoms and volume at 0 K. The melts were cooled under a load, which was chosen to bring six trial glasses near their measured densities. So fast a quench leaves more disorder than a real glass has, and the composition may really crystallise or unmix. The cells were relaxed in r²SCAN+rVV10 at one k-point, without spin, first by VASP and then more tightly by our DFT code, which moved a cell's atoms by up to 0.48 Å. The density, the neighbours, the spectrum and HSE06's levels are our DFT code's, of the cells as it left them. The moduli, the formation energy and any dielectric constant are VASP's, of the cells as VASP had left them. A cell counts as relaxed if no force is over 0.15 eV/Å. A learned potential proposes how the ions follow a strain or a field, and directions in which it slides are pinned. That can leave one cell's modulus a fifth too high. The moduli are Voigt's averages, an upper bound. Neighbours are counted within 0.4 Å of the sum of their covalent radii but not across four-membered rings, and their means are over the atoms. The mean bond length averages each kind of bond's median. The formation energy is from the elements' crystals and molecules, whose runs had their own cutoff and k-meshes, with no correction. The electrons' responses are plain r²SCAN's. The spectrum is our DFT code's, of independent electrons on a 2×2×2 mesh, with the empty bands raised by HSE06's shift. Tauc's line is fitted where α is 100,000 to 400,000 per cm. The index is at 1550 nm, from that spectrum alone. The index leaves out the defects' absorption, below the Tauc gap or under 0.25 eV in r²SCAN. From that cut up to the foot of the range of Tauc's fit, or to 0.2 eV above the cut if that is higher, ε₂ is capped by a curve of Tauc's form, (1 − cut/E)², which is scaled to meet the spectrum there, so that ε₂ falls to zero with no step. That shape is a choice. The index's standard error holds the cut and the cap still. A nearly gapless cell's index can be a fifth from the others'.", "check_against_measurements": {"summary": "Against measurements on chalcogenide films and glasses, this method's mean error, and its root-mean-square error in a change, were: density 3% low and 4% (32 cases, and 1 with no value); Young's modulus 14% low and 20% (32 cases); index 7% high and 11% (18 cases); dielectric constant κ 4% high and 24% (8 cases, and 2 with no value); Tauc gap 22% low and 29% (27 cases). Over amorphous materials of all sorts, they were 1% high and 2% for 50 bond lengths, and 1% high and 13% for 53 coordination numbers. Between like materials the Tauc gap did no better than predicting no change. There were too few cases to judge dielectric constant κ. No formation energy or thermal conductivity was compared. The check didn't have the cap on the spectrum, or our DFT code's relaxation, spectra and levels, so the errors with those are untested.", "properties": {"density": {"bar": "met", "least_change_taken_as_resolved": "10%"}, "Young's modulus": {"bar": "missed, with an error in a change of 20%, against a bar of 13% and 44% for predicting no change", "least_change_taken_as_resolved": "22%"}, "refractive index": {"bar": "missed, with an error in a change of 11%, against a bar of 3.5% and 22% for predicting no change", "least_change_taken_as_resolved": "13%"}, "mean bond length": {"bar": "missed, with an error in a change of 2.7% among films, against a bar of 2% and 22% for predicting no change", "least_change_taken_as_resolved": "4%"}, "mean coordination number": {"bar": "missed, with an error in a change of 13% (15% among films), against a bar of 10% and 69% for predicting no change", "least_change_taken_as_resolved": "17%"}}, "failed": {"Tauc gap, between like materials": "an error in a change of 29%, against a bar of 9% and 24% for predicting no change"}}, "density_g_per_cm3": {"mean": 3.125, "standard_error": 0.021, "cells": 6}, "youngs_modulus_gpa": null, "refractive_index": {"mean": 2.454, "standard_error": 0.017, "cells": 6}, "static_dielectric_constant": {"mean": 9.357, "standard_error": 0.614, "cells": 3}, "tauc_gap_ev": {"mean": 2.09, "standard_error": 0.043, "cells": 6}, "mean_coordination": {"mean": 2.413, "standard_error": 0.006, "cells": 6}, "mean_bond_length_angstrom": {"mean": 2.286, "standard_error": 0.001, "cells": 6}, "formation_energy_ev_per_atom": {"mean": -0.069, "standard_error": 0.004, "cells": 6}, "reuss_lower_bound_on_youngs_modulus_gpa": null, "neighbours": {"As": {"As": {"number": 0.179, "median_distance_angstrom": 2.535}, "S": {"number": 2.829, "median_distance_angstrom": 2.281}}, "S": {"As": {"number": 1.966, "median_distance_angstrom": 2.281}, "S": {"number": 0.034, "median_distance_angstrom": 2.037}}}, "spectrum": {"note": "Near and below the gap it includes the defect states that so fast a quench leaves. There one cell's transition can dominate, and so coarse a mesh can exaggerate it.", "photon_energy_ev": [1.1, 1.6, 2.1, 2.6, 3.1, 3.6, 4.1, 4.6, 5.1], "epsilon_2": [0.057, 0.165, 0.252, 1.08, 3.214, 5.312, 6.657, 7.576, 7.99]}, "each_cells_hse06_gap_between_levels_at_gamma_ev": [2.215, 1.644, 0.816, 2.029, 1.965, 2.223], "hse06_shift_of_the_spectrum_ev": 0.575, "each_cells_refractive_index": [2.442, 2.479, 2.439, 2.458, 2.513, 2.392], "notes_on_the_results": {"why_null": "Values of youngs_modulus_gpa and reuss_lower_bound_on_youngs_modulus_gpa that aren't known to be sound are left out.", "remarks": ["Cell 3 gave no response to a field. As VASP had left it, its gap in r²SCAN is under 0.25 eV, which is too narrow for a finite field.", "HSE06's highest filled and lowest empty levels at Γ may be a defect's.", "HSE06's shift is how much further apart it puts the six levels on each side of the gap, on average, than r²SCAN does.", "Tauc's line is fitted to the cells' mean r²SCAN spectrum of independent electrons, raised by HSE06's shift, where α is 100,000 to 400,000 cm⁻¹.", "The cells that have a spectrum have a mean density of 3.125 g/cm³.", "The index depends on the place and the shape of its cut. With a linear ramp from 0.2 eV below the cut to 0.2 eV above it, in place of the cap, it would be 2.457."]}, "run_times": ["melt and quench on a learned NEP in LAMMPS, and an anneal on PET-MAD-S 1.6, 6 runs (98 to 102 atoms): 1,375 to 1,909 s each on 4 vCPUs (AMD EPYC).", "r²SCAN+rVV10 relaxation in our DFT code, 6 runs (98 to 102 atoms): 42 to 109 s each on 8 vCPUs (AMD EPYC).", "r²SCAN optical spectrum and HSE06 levels in our DFT code, 6 runs (98 to 102 atoms): 67 to 159 s each on 16 vCPUs (AMD EPYC, Intel Xeon)."]}